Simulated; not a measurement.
{"formula": "Cu2HgO4", "space_group": "I4_1/a", "property": "point defect", "of": {"defect": "C on O's site"}, "method": {"name": "HSE06 supercell at one k-point, with the atoms held where r²SCAN left them after a search in PBEsol, and corrected for its size", "program": "VASP 6.6.1, with our DFT code for the band gap and the permittivities, and pydefect 0.10.1 for the correction"}, "notes": ["Charges from +4 to −2 were calculated, in a supercell of 84 atoms whose images lie 10.2 Å apart. There, at one mean-value k-point, away from Γ, VASP relaxed 22 defect structures with PBEsol, and then, with r²SCAN, the best at each charge that the defect held. A relaxation stops, often at its first step in the second functional, once it is predicted to gain under 4 meV more in the first or 8 meV in the second, and that gain is counted. One that runs out of steps may have up to 50 meV left. The size correction (after Kumagai and Oba) uses a static permittivity of 14.0 to 18.8 by axis, from our DFT code's perturbation theory with r²SCAN. That functional gives this crystal a direct gap of only 0.51 eV, so the permittivity is a rough one, from a coarse k-mesh that avoids the points of high symmetry."], "caution": "Some of these results are doubtful; see the notes after them.", "structure": {"origin_choice": 2, "cell": {"a": 5.762, "c": 9.348}, "sites": [["Cu", "8c", 0, 0, 0], ["Hg", "4b", 0, 0.25, 0.625], ["O", "16f", 0.1367, 0.0211, 0.824]], "relaxed_in": "r²SCAN", "starting_structure": "a calculated one, made by putting other elements into a structure from the Materials Project or the Crystallography Open Database and relaxing it with the learned potential PET-OMat"}, "values": {"stable_charges": null, "transition_levels": null}, "ground_state": {"method": "r²SCAN", "program": "our DFT code", "energy_above_hull_meV_per_atom": 0, "magnetic_order": "none"}, "notes_on_the_results": {"notes": ["VASP then ran HSE06 on three of the defect's structures and on the perfect cell, with the atoms held. Those are the states that were stable in r²SCAN or might become so, and the hybrid hasn't tested any other charge. The valence-band top is the perfect cell's highest level, moved by r²SCAN's step from its k-point to the true top, and the gap of 1.6 eV is HSE06's by our DFT code. These values leave out spin–orbit coupling, which narrows the ground state's gap by 0.02 eV.", "Its levels in HSE06 aren't settled, since not every run finished soundly.", "Counting from the valence-band top, the study from r²SCAN's energies, in the same gap, has (+2/+1) at 0.71 eV; (+1/0) not settled.", "These further numbers aren't settled. By HSE06's own states, at +2 and +1, (+2/+1) lies 0.10 eV above the valence-band top.", "The remaining notes are on the crystal's structure and ground state.", "Learned potentials relaxed some other structures of this formula and put them higher, and DFT didn't calculate them, so one may still be lower.", "In r²SCAN, a gap as narrow as this crystal's is often half the real one, or less."], "on_the_method": {"known_error": "Only two deep acceptors' levels were checked, which were 0.06 and 0.13 eV deeper than measured."}}, "run_times": {"this_property": ["Our DFT code, r²SCAN single point (14 atoms, 4×4×4 k-mesh): 6 s on 4 vCPUs (Intel Xeon).", "Our DFT code, HSE06 single point with band energies (14 atoms, 5×5×5 k-mesh, bands at 1 k-point): 1.8 min on 16 vCPUs (Intel Xeon).", "Our DFT code, r²SCAN single point with band energies (14 atoms, 5×5×5 k-mesh, bands at 4 k-points): 6 s on 4 vCPUs (Intel Xeon).", "Our DFT code, r²SCAN DFPT permittivity and Born charges with their ground state (14 atoms, 4×4×4 k-mesh): 4.7 min on 16 vCPUs (Intel Xeon).", "Our DFT code, r²SCAN DFPT Γ-point phonons with their ground state (14 atoms, 4×4×4 k-mesh): 16 min on 16 vCPUs (Intel Xeon).", "pydefect, finite-size charge corrections, 25 runs: 2 to 3 s each on 4 vCPUs, summing to 57 s.", "Its runs, timed or not, include those on the perfect crystal, and the semilocal search for the defect's structures."]}}